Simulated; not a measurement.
{"formula": "HoB2", "space_group": "P6/mmm", "property": "relaxed structure and ground state", "method": {"name": "r²SCAN", "program": "VASP 6.6.1", "in_general": "The crystal is relaxed with density functional theory in VASP, a plane-wave PAW code, using r²SCAN, a meta-GGA functional, with spin. DFT starts from a learned potential's guess (PET-MAD or PET-OMat) where that lies near the starting structure, and from the starting structure too where the guess goes far. A few collinear magnetic orders are tried wherever a moment survives, and the relaxation keeps the starting symmetry unless such an order lowers it. All this is at 0 K, for perfectly ordered crystals, without zero-point energy, spin–orbit coupling, a Hubbard U or long-range dispersion forces. VASP gives the energies, forces and stresses, and our own optimiser moves the atoms and the cell, with the stress corrected for the finite cutoff.", "caveats": ["Holding 4f in the core leaves false steps in formation energy. Beyond La's own error against measurement, our sesquioxides in plain r²SCAN are bound too weakly by 0.4 eV for each Pr, 0.2 for Nd and 0.1 for Sm, Gd or Lu, and too strongly by 0.1 for Tb to Er and 0.25 for Tm.", "The steps are smaller in halides and alloys. The energy above competing phases mostly cancels these steps. A frozen 4f shell overstates the lanthanides' contraction. In our r²SCAN tests against measured cells, insulators' volumes were typically 2% too large with Pr or Nd and 1 to 2% too small with Dy to Tm, against 0.5% too large with Y, La or Lu.", "Our PAW files hold the 4f electrons of Ho in the core, as those of a trivalent ion, so its 4f moments and levels are left out unless a method treats that shell by name."]}, "notes": ["Ho is calculated as trivalent, with its 4f electrons held in the core, so their moment and levels are left out.", "Holding 4f in the core leaves false steps in formation energy. Beyond La's own error against measurement, our sesquioxides in plain r²SCAN are bound too weakly by 0.4 eV for each Pr, 0.2 for Nd and 0.1 for Sm, Gd or Lu, and too strongly by 0.1 for Tb to Er and 0.25 for Tm. The steps are smaller in halides and alloys. The energy above competing phases mostly cancels these steps. A frozen 4f shell overstates the lanthanides' contraction. In our r²SCAN tests against measured cells, insulators' volumes were typically 2% too large with Pr or Nd and 1 to 2% too small with Dy to Tm, against 0.5% too large with Y, La or Lu."], "structure": {"cell": {"a": 3.281, "c": 3.828}, "sites": [["Ho", "1a", 0, 0, 0], ["B", "2d", "1/3", "2/3", 0.5]], "relaxed_in": "r²SCAN", "starting_structure": "a measured one from the Crystallography Open Database", "before_relaxation": {"space_group": "P6/mmm", "cell": {"a": 3.281, "c": 3.813}, "sites": [["Ho", "1a", 0, 0, 0], ["B", "2d", "1/3", "2/3", 0.5]]}}, "values": {"volume_Å3_per_atom": 11.9, "density_g_per_cm3": 8.68, "band_gap_eV": 0.0, "magnetic_order_without_4f_moments": "none"}, "measured": ["Measured at an unlisted temperature: a = 3.281 Å and c = 3.813 Å (Institute of Physics, Conference Series 37, 255, 1978; COD 1510717). The relaxed volume is 0.4% larger."], "notes_on_the_results": {"notes": ["Relaxed HoB₂: space group P6/mmm, 3 atoms in the primitive cell, 11.90 Å³ per atom, 8.68 g/cm³", "Neighbours: Ho has 12 B at 2.69 Å and 6 Ho at 3.28 Å. B has 3 B at 1.89 Å and 6 Ho at 2.69 Å.", "Formation energy: −0.681 eV per atom, from hcp Ho (space group P6_3/mmc) and α-rhombohedral B (space group R-3m).", "Magnetism: no moments. No lower state came from starting with parallel spins. Ho's 4f moment is left out, since its 4f electrons are held in the core.", "Band gap (r²SCAN): none, so it is a metal. The density of states at the Fermi level, averaged over about 0.1 eV, is 0.28 per eV per atom."]}, "run_times": {"this_calculation": ["VASP, r²SCAN single point, 3 runs (3 atoms, light settings): from 16 s (800 k-points) to 26 s (800 k-points, spin-polarised) on 4 vCPUs (AMD EPYC), summing to 61 s.", "The learned potential PET-OMat, finite-difference Hessian to precondition DFT's relaxation, 2 runs (3 atoms): 8 s each on 4 vCPUs (Intel Xeon).", "VASP, r²SCAN relaxation, 2 runs (3 atoms, 2 steps): 30 s (648 k-points) and 77 s (3,584 k-points) on 4 vCPUs (AMD EPYC).", "VASP, r²SCAN single point with band energies (3 atoms, 1,440 k-points, bands at 248 k-points): 43 s on 4 vCPUs (AMD EPYC).", "Together these used 15 vCPU-minutes."]}}